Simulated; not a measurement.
{"formula": "Sr2PdRhO6", "space_group": "C2/m", "property": "electric field gradients and quadrupole couplings", "method": {"name": "r²SCAN", "program": "dft", "known_error": "In our tests on 74 crystals, none a known magnet or with a U, 83 quadrupole couplings lay typically 10% from the measured ones, but small ones can be far off, and in four salts with nearly degenerate d orbitals Fe's Mössbauer splittings were mostly 1.6 to 3 times too large."}, "notes": ["The gradients are for atoms at rest. Vzz is the tensor's principal value of largest size. A coupling is the size of eQVzz/h, for the isotope's tabulated quadrupole moment Q (Stone, IAEA, INDC(NDS)-0833, 2021). A site's number counts its element's sites in the structure's order.", "The gradients are those of the magnetic state, whose order, uneven filling of the orbitals or slight distortion can give a site a gradient or an asymmetry that the structure's symmetry forbids. Where it makes a site's atoms differ, the largest is given. An NQR line leaves out the hyperfine field of that order, which would split it.", "The remaining notes are on the crystal's structure and ground state.", "r²SCAN can choose the wrong magnetic order, or give one to a crystal that really has none."], "caution": "Some of these results are doubtful; see the notes after them.", "values": {"sites": {"Sr": {"Vzz_1e21_V_per_m2": -5.7, "asymmetry": 0.96, "isotope": "87Sr", "quadrupole_coupling_size_MHz": 42.1, "highest_NQR_line_MHz": 6.46}, "Pd": {"Vzz_1e21_V_per_m2": null}, "Rh": {"Vzz_1e21_V_per_m2": -11.0, "asymmetry": 0.3}, "O1": {"Vzz_1e21_V_per_m2": 16.2, "asymmetry": 0.34, "Vzz_axis": "towards a neighbouring Pd", "isotope": "17O", "quadrupole_coupling_size_MHz": 10.0, "highest_NQR_line_MHz": 2.94}, "O2": {"Vzz_1e21_V_per_m2": 14.4, "asymmetry": 0.09, "Vzz_axis": "towards a neighbouring Pd", "isotope": "17O", "quadrupole_coupling_size_MHz": 8.9, "highest_NQR_line_MHz": 2.66}}}, "structure": {"cell": {"a": 9.678, "b": 5.467, "c": 5.669, "beta": 124.97}, "sites": [["Sr", "4i", 0.2497, 0, 0.7454], ["Pd", "2a", 0, 0, 0], ["Rh", "2d", 0, 0.5, 0.5], ["O", "4i", 0.2509, 0, 0.1692], ["O", "8j", 0.0485, 0.2502, 0.306]], "relaxed_in": "r²SCAN", "starting_structure": "a calculated one from the Alexandria database"}, "ground_state": {"method": "r²SCAN", "program": "dft", "energy_above_hull_meV_per_atom": 39, "magnetic_order": "antiferromagnetic"}, "notes_on_the_results": {"notes": ["In 10²¹ V/m², Vzz comes out as −1.12 (asymmetry 0.58) at Pd. That isn't given as a value, since it's what is left of large parts that cancel, on which our codes have disagreed.", "By Löwdin's projections, O1's p orbital along the axis of Vzz holds 1.39 electrons, and the two across it 1.76 each on average; O2's p orbital along the axis of Vzz holds 1.41 electrons, and the two across it 1.73 each on average. These counts move charge from anions to cations, so they compare only between sites with like neighbours, and to about 0.03 electron. In our tests such counts followed large changes of a gradient, but not always those of about 10%.", "Where the asymmetry is near 1, Vzz's sign and axis say little.", "The remaining notes are on the crystal's structure and ground state.", "Without a U, the gap in r²SCAN of a compound with moments on an open d shell can be several times too narrow.", "The ground state leaves out spin–orbit coupling, which is strong on Rh, and can change or remove the moments, and with them the order and any gap."]}, "run_times": {"this_property": ["r²SCAN single point with electric field gradients (20 atoms, 400 k-points, spin-polarised): 3.4 min on 16 vCPUs (Intel Xeon).", "r²SCAN single point (20 atoms, 400 k-points, spin-polarised): 5.0 min on 16 vCPUs (Intel Xeon).", "Together these used 2.2 vCPU-hours."]}}